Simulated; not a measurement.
{"formula": "MnRh4Ge2", "space_group": "R-3m", "property": "relaxed structure and formation energy", "method": {"name": "r²SCAN", "program": "dft", "known_error": "On magnetic metals in our tests, it missed measured formation enthalpies by 0.08 eV per atom and volumes by 2% on average. Its competing phases and elements may have used one too. Put on one zero, their energies agreed within 0.13 meV per atom in nine of ten, but about one magnetic run in fifty ended in another state."}, "notes": ["A learned potential took the relaxation's first steps, and DFT finished it. No distortion of lower symmetry was looked for, except any that an order of spins or orbitals brings, so the crystal may be unstable against one.", "The hull is built from a list of measured and predicted phases of these elements, in the same method. Most of those were relaxed by a learned potential and then loosely by DFT, which in a few left the potential's cell as it was.", "In our tests the cohesive energies of 22 transition metals missed by 0.4 eV per atom on average, and a compound carries its elements' errors in proportion.", "The states at the Fermi level are averaged over about 0.1 eV.", "A label such as Rh1 counts that element's sites, in the structure's order.", "The formation energy is relative to antiferromagnetic δ-Mn (lower in r²SCAN than its usual form), fcc Rh and diamond Ge.", "Our list of phases has no other structure of this formula, so none was compared.", "r²SCAN can give a metal moments that are too large, or that the real one lacks, and can choose the wrong order."], "structure": {"cell": {"a": 4.153, "c": 20.403}, "sites": [["Mn", "3a", 0, 0, 0], ["Rh", "6c", 0, 0, 0.1257], ["Rh", "6c", 0, 0, 0.3764], ["Ge", "6c", 0, 0, 0.2466]], "relaxed_in": "r²SCAN", "before_relaxation": {"source": "a calculated one from the Alexandria database", "space_group": "R-3m", "cell": {"a": 4.187, "c": 20.585}, "sites": [["Mn", "3a", 0, 0, 0], ["Rh", "6c", 0, 0, 0.1256], ["Rh", "6c", 0, 0, 0.3761], ["Ge", "6c", 0, 0, 0.2466]]}}, "values": {"formation_energy_eV_per_atom": -0.53, "energy_above_hull_meV_per_atom": 6, "cohesive_energy_eV_per_atom": 5.21, "band_gap_eV": 0.0, "states_at_fermi_level_per_eV_per_atom": 0.32, "unenhanced_sommerfeld_coefficient_mJ_per_K2_per_mol_of_atoms": 0.75, "density_g_per_cm3": 10.0, "volume_Å3_per_atom": 14.51, "magnetic_order": "antiferromagnetic", "kind_of_order_is_decided_in_this_method": true, "net_moment_μB_per_formula_unit": 0.0, "dimensions_of_bonding": 3, "is_polar": false, "nearest_neighbours_Å": {"Rh–Ge": 2.47, "Mn–Rh": 2.55}, "neighbours": {"Mn": "8 Rh (6 at 2.55 and 2 at 2.56 Å) and 6 Ge at 2.98 Å", "Rh1": "4 Ge (1 at 2.47 and 3 at 2.53 Å), 1 Mn at 2.56 Å and 6 Rh (3 at 2.92 and 3 at 2.93 Å)", "Rh2": "3 Mn at 2.55 Å, 4 Ge (3 at 2.56 and 1 at 2.65 Å) and 6 Rh (3 at 2.93 and 3 at 2.97 Å)", "Ge": "8 Rh at 2.47 to 2.65 Å and 3 Mn at 2.98 Å"}, "lowest_mixture_of_other_formulas": [{"formula": "Rh2MnGe", "space_group": "Fm-3m", "share_of_atoms": 0.571, "formation_energy_eV_per_atom": -0.586, "structure_is_from": "the Materials Project"}, {"formula": "Rh2Ge", "space_group": "Pnma", "share_of_atoms": 0.429, "formation_energy_eV_per_atom": -0.468, "structure_is_from": "the Materials Project"}], "energy_above_that_mixture_meV_per_atom": 6}, "notes_on_the_results": {"notes": ["The relaxed crystal is itself among the listed phases, one from Alexandria."]}, "run_times": {"relaxation_and_ground_state": ["The learned potential PET-OMat, first guess at the structure, which DFT may not use (7 atoms): 13 s on 4 vCPUs (AMD EPYC).", "r²SCAN single point, 4 runs (7 atoms, spin-polarised): from 9 s (108 k-points) to 23 s (864 k-points) on 4 vCPUs (AMD EPYC), summing to 57 s.", "r²SCAN single point, 5 runs (spin-polarised): from 10 s (14 atoms, 256 k-points, light settings) to 22 s (28 atoms, 128 k-points, light settings) on 16 vCPUs (AMD EPYC), summing to 65 s.", "r²SCAN relaxation, 2 runs (spin-polarised): 10 s (7 atoms, 392 k-points, 5 steps) and 10 s (14 atoms, 196 k-points, 4 steps) on 16 vCPUs (AMD EPYC).", "r²SCAN relaxation (14 atoms, 196 k-points, spin-polarised, 5 steps): 2.1 min on 16 vCPUs (AMD EPYC).", "r²SCAN single point, 2 runs (14 atoms, 432 k-points, spin-polarised): 67 to 73 s each on 16 vCPUs (AMD EPYC).", "r²SCAN single point with band energies (14 atoms, 432 k-points, bands at 111 k-points, spin-polarised): 13 s on 16 vCPUs (AMD EPYC).", "Together these used 1.7 vCPU-hours."]}}